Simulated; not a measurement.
{"formula": "Na3IrH6", "space_group": "Pnma", "property": "effective masses", "method": {"name": "r²SCAN without spin–orbit coupling or phonons, as the bare bands' conductivity masses, averaged over each edge's carriers at 300 K", "program": "The DFT code and BoltzTraP2 26.3.1"}, "notes": ["A carrier's mass is the harmonic mean over directions.", "The distance to the next band is the least at one k-point, among the states within 0.1 eV of the edge.", "Spin–orbit coupling on its heavy atoms can change the masses markedly.", "Values are capped at 50 mₑ. A heavier mass is only rough, and the interpolation's noise can make it far too light.", "Coordinates of k are in the reciprocal axes of the conventional cell.", "The remaining notes are on the crystal's structure and ground state.", "The gap in r²SCAN is typically 20 to 30% too narrow, by our tests.", "With spin–orbit coupling a gap in r²SCAN is usually too narrow, so it needn't be nearer the real one than the gap without."], "caution": "Some of these results are doubtful; see the notes after them.", "structure": {"cell": {"a": 9.28, "b": 5.207, "c": 9.539}, "sites": [["Na", "4c", 0.0447, 0.25, 0.1279], ["Na", "4c", 0.2209, 0.25, 0.7489], ["Na", "4c", 0.3965, 0.25, 0.033], ["Ir", "4c", 0.2212, 0.25, 0.4004], ["H", "4c", 0.1245, 0.25, 0.5463], ["H", "4c", 0.3131, 0.25, 0.2504], ["H", "8d", 0.1084, 0.0293, 0.3373], ["H", "8d", 0.1693, 0.5219, 0.965]], "relaxed_in": "r²SCAN", "starting_structure": "a calculated one from the Materials Project"}, "values": {"electron_mass_mₑ": 0.64, "electron_masses_by_direction_mₑ": {"along b": 0.44, "along a": 0.62, "along c": 1.3}, "electron_density_of_states_mass_mₑ": 1.1, "effective_density_of_conduction_states_at_300_K_per_cm3": 2.9e+19, "conduction_bottom_at": "near k = (0.04, 0.44, 0.04)", "distance_to_the_next_conduction_band_eV": 0.0, "hole_mass_mₑ": 36, "hole_masses_by_direction_mₑ": {"along b": 21, "along c": 47, "along a": "over 50"}, "hole_density_of_states_mass_mₑ": 34, "effective_density_of_valence_states_at_300_K_per_cm3": 4.9e+21, "valence_top_at": "near k = (0.04, 0.44, 0.04)", "distance_to_the_next_valence_band_eV": 0.0}, "ground_state": {"method": "r²SCAN", "program": "dft", "energy_above_hull_meV_per_atom": 0, "magnetic_order": "none"}, "notes_on_the_results": {"notes": ["Holes, whose edge lies at a point near k = (0.04, 0.44, 0.04): 20.8 mₑ along b, 47.0 along c and 75 along a, with a harmonic mean of 36.3. Their density-of-states mass, with all bands and valleys, is 33.8 mₑ. At the edge's own wavevector, the next band lies 0.02 eV lower. Among the states within 0.1 eV of the edge, that vertical distance falls to zero."], "on_the_method": {"known_error": "We have no test on bands as narrow as its holes', whose masses depend strongly on the functional, and whose real carriers often hop as small polarons."}}, "run_times": {"this_property": ["r²SCAN single point with band energies, 6 runs (40 atoms, 24 k-points): from 11 s (bands at 35 k-points) to 37 s (bands at 150 k-points) on 16 vCPUs (AMD EPYC), summing to 2.6 min.", "r²SCAN single point with band energies (40 atoms, 24 k-points, bands at 2 k-points): 20 s on 4 vCPUs (AMD EPYC).", "BoltzTraP2, band interpolation and Boltzmann transport (40 atoms, 14 bands, 493 irreducible k-points): 15 s on 4 vCPUs (Intel Xeon).", "Together these used 44 vCPU-minutes."]}}